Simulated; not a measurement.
{"formula": "TlGdSe2", "space_group": "R-3m", "property": "lattice thermal conductivity", "of": {"temperature_K": 300}, "method": {"name": "the phonons' Boltzmann equation with three-phonon, four-phonon and isotope scattering but none by spins, and wave-like tunnelling between branches, on forces from r²SCAN+rVV10", "program": "The DFT code, phono3py 4.13 and FourPhonon 1.3, with our own scripts for the force constants", "known_error": "In our test of r²SCAN near 300 K on 44 crystals that are bonded in three dimensions, it lay typically 13% above single crystals' measured values and 50% above polycrystals', and one in ten was off by a factor of 2. None of those was a metal or a magnet, or held hydrogen."}, "notes": ["The crystal is taken as perfectly ordered, and any mixing of its elements on one kind of site, as in a solid solution, would usually lower the conductivity, and greatly if their masses differ widely.", "The conductivity is a mean over directions, for the perfect lattice as it is at 0 K, whether or not that survives to this temperature.", "The force constants were fitted to the forces in 78 randomly displaced supercells, with Born charges found by perturbation theory with PBEsol, on the crystal as relaxed in that.", "The strongest bonds set the cubic forces' share, which says little of a loosely held atom.", "The carriers' medians are weighted by the heat that each mode carries, and that of the free path needn't be the product of the other two. These medians follow whichever modes still carry the heat, so more scattering can raise them.", "Branches are counted from the lowest at each wavevector.", "The phonons' mesh has 3,969 wavevectors, and a listed mode's share of the heat is that of all its equivalent wavevectors together. The modes nearest Γ also stand for the longer waves that the mesh misses, so their shares, and those of the lowest frequencies, depend on the mesh. The four-phonon rates are sampled at random, so the lifetime and share of a mode that is scattered mostly that way can be far off.", "Tunnelling between branches is in the conductivity, and is left out of the shares of the heat and of the medians.", "The heat capacity and the diffusivity too are the vibrations' alone.", "Wavevectors q are in the reciprocal axes of the conventional cell.", "The vibrations are calculated without spin–orbit coupling, which can shift them with such heavy atoms.", "The remaining notes are on the crystal's structure and ground state.", "The gap in r²SCAN+rVV10 is typically 20 to 30% too narrow, by our tests.", "r²SCAN+rVV10 can choose the wrong magnetic order, or give one to a crystal that really has none."], "caution": "Some of these results are doubtful; see the notes after them.", "structure": {"cell": {"a": 4.182, "c": 23.038}, "sites": [["Tl", "3a", 0, 0, 0], ["Gd", "3b", 0, 0, 0.5], ["Se", "6c", 0, 0, 0.236]], "relaxed_in": "r²SCAN+rVV10", "starting_structure": "a calculated one from the Materials Project"}, "values": {"conductivity_W_per_m_K": 1.6, "conductivity_by_axis_W_per_m_K": {"a": 1.8, "b": 1.8, "c": 1.2}, "isotopically_pure_conductivity_W_per_m_K": 1.6, "conductivity_in_100_nm_grains_W_per_m_K": 1.2, "conductivity_by_axis_within_one_100_nm_grain_W_per_m_K": {"a": 1.4, "b": 1.4, "c": 0.81}, "frequency_below_which_heat_is_carried_in_100_nm_grains_cm-1": {"50%": 57, "90%": 146}, "percent_of_heat_by_the_lowest_three_branches_in_100_nm_grains": 43, "lattice_thermal_diffusivity_mm2_per_s": 1.1, "isochoric_heat_capacity_MJ_per_m3_K": 1.39, "heat_carriers": {"median_free_path_nm": 7.9, "median_speed_km_per_s": 1.5, "median_lifetime_ps": 6.5, "percent_of_heat_capacity_that_carries_half_the_heat": 3.3}, "frequency_below_which_heat_is_carried_cm-1": {"50%": 39, "90%": 142}, "percent_of_heat_by_frequency_cm-1": {"0 to 20": 29, "20 to 40": 21, "40 to 60": 12, "60 to 80": 12, "80 to 100": 8, "100 to 120": 1, "120 to 140": 5, "140 to 160": 8, "over 160": 3}, "percent_of_heat_by_branch": {"1": 21, "2": 16, "3": 17, "4": 7, "5": 13, "6": 9, "7 to 12": 16}, "modes_that_carry_the_most_heat": [{"branch": 3, "at": "q = (1/21, 0, 0)", "equivalent_wavevectors": 6, "frequency_cm-1": 14, "speed_km_per_s": 3.3, "lifetime_ps": 64, "percent_of_heat": 4.2}, {"branch": 1, "at": "q = (0, 1/21, 1/3)", "equivalent_wavevectors": 6, "frequency_cm-1": 11, "speed_km_per_s": 1.8, "lifetime_ps": 160, "percent_of_heat": 2.8}, {"branch": 3, "at": "q = (0, 0, 1/3)", "equivalent_wavevectors": 2, "frequency_cm-1": 15, "speed_km_per_s": 3.1, "lifetime_ps": 100, "percent_of_heat": 2.5}, {"branch": 2, "at": "q = (1/21, 0, 1/3)", "equivalent_wavevectors": 6, "frequency_cm-1": 11, "speed_km_per_s": 1.9, "lifetime_ps": 120, "percent_of_heat": 2.4}, {"branch": 2, "at": "q = (1/21, 1/21, 1/3)", "equivalent_wavevectors": 12, "frequency_cm-1": 16, "speed_km_per_s": 2.0, "lifetime_ps": 46, "percent_of_heat": 1.8}, {"branch": 3, "at": "q = (0, 1/21, 1/3)", "equivalent_wavevectors": 6, "frequency_cm-1": 20, "speed_km_per_s": 3.0, "lifetime_ps": 32, "percent_of_heat": 1.6}, {"branch": 2, "at": "q = (1/21, 0, 0)", "equivalent_wavevectors": 6, "frequency_cm-1": 8, "speed_km_per_s": 2.1, "lifetime_ps": 59, "percent_of_heat": 1.5}, {"branch": 1, "at": "q = (1/21, 1/21, 1/3)", "equivalent_wavevectors": 12, "frequency_cm-1": 15, "speed_km_per_s": 1.7, "lifetime_ps": 47, "percent_of_heat": 1.2}], "heat_capacity_weighted_anharmonic_linewidth_percent_of_frequency": 2.3, "cubic_forces_at_classical_thermal_displacements_percent_of_harmonic": 21, "four_phonon_percent_of_heat_carrying_phonons_scattering": 19, "tunnelling_percent_of_conductivity": 4}, "measured": ["Measured: thermal conductivity 1.3 W/(m K) (lattice part)."], "ground_state": {"method": "r²SCAN+rVV10", "program": "dft", "energy_above_hull_meV_per_atom": 0, "magnetic_order": "antiferromagnetic"}, "notes_on_the_results": {"notes": ["The forces are those of the antiferromagnetic state that was calculated, at 0 K. Its spins then have less symmetry than the crystal, so the fit averages the force constants over their domains, and misses the harmonic forces by 1.5%. Heat that the spins carry is left out, and so is their scattering of phonons. That scattering would lower the lattice's part, above all where the spins are disordered. In our test at 300 K, MnF₂, MnO and MnTe, and NiO and Fe₂O₃ with a U, came out at 0.7 to 1.4 times their measured conductivities, but Cr₂O₃ at 3.4 times.", "The conductivity would be 30% higher without four-phonon scattering, and 1% lower in the relaxation-time approximation.", "Our own correction for the longest sound waves, which phono3py's mesh samples poorly, gives 8% of the conductivity.", "The grains' walls are taken to scatter every phonon. The conductivity in grains includes 0.07 W/(m K) of tunnelling, which was calculated again with the walls' scattering added to the modes' widths. The values by axis within one grain include tunnelling.", "Tunnelling isn't calculated again for the mean values without four-phonon scattering and with one isotope of each element, but is held at 0.07 W/(m K).", "By the fitted force constants, the lowest optical mode at Γ is 44 cm⁻¹, moving the atoms mostly perpendicular to c, with 60% of its kinetic energy on Tl, 25% on Gd and 15% on Se; and the lowest mode of the waves that double the cell, at q = (0, 0, 3/2), is 33 cm⁻¹, moving the atoms mostly perpendicular to c, with 99% of its kinetic energy on Tl. Under 40 cm⁻¹ the fit can be off by tens of cm⁻¹, and can hide a weak instability. A mode can be low because its atoms are heavy, so these shares needn't show which atom is held most loosely.", "A separate calculation of its harmonic spectrum, by frozen waves, found no imaginary mode at its own wavevectors.", "The remaining notes are on the crystal's structure and ground state.", "In rougher runs, whose k-points may differ, another magnetic order lies only 0.5 meV per Gd above the one that is given, and has a gap in r²SCAN+rVV10 that is about 0.5 eV wider."]}, "run_times": {"this_property": ["Drawing of randomly displaced supercells: 1 s on 4 vCPUs (AMD EPYC).", "r²SCAN+rVV10 single point, 82 runs (spin-polarised): from 14 s (24 atoms, 2×2×2 k-mesh) to 60 s (40 atoms, 12 k-points) on 16 vCPUs (AMD EPYC), summing to 36 min.", "PBEsol single point, 2 runs (8 atoms, spin-polarised): 9 s (48 k-points) and 24 s (192 k-points) on 4 vCPUs (AMD EPYC).", "PBEsol relaxation, 2 runs (8 atoms, spin-polarised): 9 s (80 k-points, 6 steps) and 11 s (200 k-points, 2 steps) on 16 vCPUs (AMD EPYC).", "PBEsol single point with band energies (8 atoms, 200 k-points, bands at 183 k-points, spin-polarised): 17 s on 16 vCPUs (AMD EPYC).", "PBEsol single point with band energies (8 atoms, 200 k-points, bands at 21 k-points, spin-polarised): 26 s on 4 vCPUs (AMD EPYC).", "PBEsol DFPT permittivity and Born charges with their ground state (8 atoms, 200 k-points, further k-points of its own for the field's response, spin-polarised): 69 s on 16 vCPUs (AMD EPYC).", "phono3py and FourPhonon, phonon Boltzmann transport with three-phonon scattering and randomly sampled four-phonon processes, after a fit of force constants to given forces (4 atoms, 3,969 three-phonon q-points): 3.4 min on 16 vCPUs (Intel Xeon).", "Together these used 11 vCPU-hours."]}}